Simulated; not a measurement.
{"material": "amorphous SiO₂/largely crystalline HfO₂ with an oxide layer of 75% Be and 25% Li", "family": "dipole layers between amorphous silica and largely crystalline hafnia", "design": {"dopant": "Li", "codopant": "Be", "share": 75}, "added_cations_1e14_per_cm2": {"Be": 5.44, "Li": 1.81}, "method": "Learned potentials made this structure. NEP89 quenched the two films, and PET-MAD relaxed them, and then, with every mass set to 25 u, melted the middle of the stack at 5000 K, held it at 3200 K for 4.5 ps, cooled it to 1400 K in 9 ps and then to 100 K, and relaxed it. r²SCAN at 500 eV (PAW, Γ point, dipole correction) then relaxed it for up to 12 steps, towards 0.12 eV/Å. Atoms tagged 0 stayed where the potentials put them, and those tagged 2 moved as one body. The undoped stacks' and crystalline oxides' values were calculated beforehand in the DFT code, with the same PAW files. A threshold shift is the vacuum step of a blank, which is the same stack with a layer of HfO₂, less this stack's.", "check_against_measurements": "This method missed its check: for six elements, differences between mean shifts were 0.32 V off, where 0.25 was allowed and predicting no change gives 0.44. That supports a large change's direction, and not its size. The other quantities are unchecked. No measured shift was compared for Be. No measured shift was compared for Li.", "limits": "There is no silicon channel, gate metal or fixed charge, and the layer was put at the interface by hand. The potentials have no explicit long-range electrostatics. PET-MAD's energies favour large dipoles more than r²SCAN's do, so it probably exaggerates differences between layers. The slab's free faces can set its gap. The melt's height is fixed by an assumed volume for each oxide, which the added thickness mostly repeats.", "note": "This is one small glass. Its step scatters from glass to glass by 0.6 to 1.2 V, depending on the layer, so only the mean of many is a prediction. A state's shares are as the DFT code divides it among the atoms, and another division would give other shares.", "zero_of_the_shifts": "The blank only adds HfO₂ to HfO₂, which should shift nothing, yet its vacuum step lies 0.26 ± 0.05 V from that of the stack with no layer, for an unknown cause. So the zero of these shifts is unsure by about that much, and those from the blank were mostly more negative than the measured ones. This layer's mean shift is negative from the blank and positive from the stack with no layer, so the calculation doesn't show which way it moves a threshold.", "threshold_shift_of_all_cells_V": {"mean": -0.21, "standard_error": 0.079, "cells": 128, "mean_from_the_stack_with_no_layer": 0.055}, "r2SCAN": {"vacuum_step_hafnia_less_silica_eV": -1.581, "slab_gap_eV": 4.059, "highest_filled_state_shares": {"O": 0.95, "Si": 0.03, "Hf": 0.0, "Li": 0.0, "Be": 0.02}, "lowest_empty_state_shares": {"O": 0.39, "Si": 0.0, "Hf": 0.61, "Li": 0.0, "Be": 0.0}, "threshold_shift_V": 0.193, "largest_force_left_eV_per_angstrom": 0.071, "dopants": {"Be": {"effective_coordination_number": 2.99, "oxygen_bond_angstrom": 1.564, "share_of_its_oxygens_on_Si": 0.47, "share_of_its_oxygens_on_Hf": 0.59}, "Li": {"effective_coordination_number": 3.95, "oxygen_bond_angstrom": 2.063, "share_of_its_oxygens_on_Si": 0.25, "share_of_its_oxygens_on_Hf": 1.0}}, "Si_O_Si_bridges": 42, "oxygens_on_one_Si": 13, "O_O_bonds": 0}, "structure_from_the_learned_potentials": {"cell_angstrom": [10.5, 10.5, 27.0], "elements": "O O O Si O O Si Si O O O O O O Si O O Si Si O O O Si O O Si Si Si Si O O O Si Si O O O O O O O O O Si O Si O O O O O O Si Si Si O Si O Si O Si O O Si O Si Si O O O O O O O Hf O O O Hf O O O Hf O O O O Hf Hf Hf O Hf Hf Hf O Hf Hf O Hf O Hf Hf O O O Hf Hf O O O O O Hf O O O Hf O O O Hf Hf O Hf O Hf Hf O O O O O O O O O Hf O O O O O O O Li O O Be O Be O O O Li Be Be O Be Be", "tags": "001010111011001110000110000011110101011110001100110011000111111100001100212122211211121222112121112111212212211112122212222121111112221122221212111111111111111", "positions_angstrom": [[1.993, 1.491, 8.661], [4.124, 2.274, 7.264], [2.568, 9.214, 12.006], [9.264, 4.665, 5.739], [8.754, 8.576, 9.485], [5.684, 2.677, 5.232], [4.987, 9.687, 9.258], [4.036, 4.909, 10.237], [9.164, 2.007, 12.31], [8.797, 4.752, 7.294], [6.375, 9.056, 9.817], [0.793, 5.833, 9.613], [2.145, 7.383, 7.724], [10.11, 0.345, 8.416], [7.185, 4.872, 10.629], [0.176, 9.838, 11.894], [3.474, 3.335, 9.684], [0.971, 0.713, 7.653], [4.201, 2.12, 5.658], [4.209, 0.537, 5.296], [8.827, 8.846, 5.749], [4.274, 5.816, 8.974], [8.758, 10.133, 8.991], [0.707, 1.694, 6.37], [6.186, 9.282, 5.728], [2.077, 8.446, 6.491], [9.853, 7.606, 6.059], [4.667, 9.713, 6.117], [5.15, 0.877, 11.519], [5.448, 4.766, 11.133], [8.294, 3.762, 9.856], [6.52, 4.69, 8.747], [0.854, 7.152, 8.688], [9.155, 5.259, 12.956], [7.365, 2.613, 7.363], [1.488, 2.212, 11.358], [4.688, 10.034, 7.705], [4.469, 7.233, 12.302], [1.074, 7.182, 11.944], [0.991, 8.436, 9.743], [3.956, 8.691, 10.02], [10.065, 7.369, 7.685], [2.804, 2.816, 5.085], [7.881, 3.848, 8.281], [4.888, 0.682, 9.927], [8.031, 1.012, 11.714], [1.689, 9.894, 7.096], [1.978, 3.761, 7.362], [0.013, 4.955, 12.043], [7.444, 6.504, 10.443], [3.549, 8.567, 5.816], [7.71, 10.076, 7.752], [4.067, 8.64, 11.679], [1.157, 5.739, 11.218], [2.926, 2.761, 8.231], [8.186, 3.61, 5.066], [1.425, 3.113, 5.977], [6.599, 7.19, 8.083], [10.265, 8.015, 16.976], [8.022, 10.258, 12.742], [7.31, 7.769, 9.404], [7.88, 4.64, 12.137], [6.54, 1.645, 11.784], [1.171, 8.686, 11.346], [9.304, 6.249, 5.323], [7.235, 2.443, 5.741], [7.643, 9.903, 6.142], [7.726, 0.898, 5.45], [8.332, 0.618, 10.185], [2.718, 5.161, 11.217], [0.268, 4.088, 5.406], [0.856, 7.983, 5.508], [8.252, 4.796, 21.881], [9.485, 6.667, 16.405], [1.708, 3.043, 21.505], [9.284, 2.952, 16.542], [8.25, 1.296, 21.877], [0.237, 10.044, 20.12], [9.623, 8.293, 20.406], [4.064, 1.525, 18.057], [4.206, 4.582, 13.733], [0.235, 3.045, 20.118], [7.829, 6.467, 17.91], [9.423, 8.267, 18.352], [9.298, 4.851, 18.168], [2.96, 10.051, 19.922], [6.955, 8.46, 17.745], [1.709, 10.044, 21.507], [1.709, 6.542, 21.501], [6.96, 6.544, 21.509], [9.664, 9.291, 16.178], [2.821, 3.102, 17.683], [4.375, 8.296, 20.404], [8.089, 10.206, 17.788], [3.003, 8.296, 21.873], [8.413, 9.778, 14.569], [5.477, 8.149, 16.38], [4.784, 9.995, 16.339], [6.956, 3.043, 21.506], [1.883, 1.776, 14.105], [7.664, 3.232, 17.895], [10.217, 4.751, 16.295], [0.56, 1.295, 21.933], [6.568, 6.294, 16.392], [3.003, 4.793, 21.872], [9.623, 1.294, 20.406], [5.439, 1.4, 16.381], [5.812, 8.298, 21.934], [5.485, 3.043, 20.116], [6.45, 3.35, 16.226], [9.541, 1.089, 18.266], [6.833, 1.326, 18.048], [0.45, 1.171, 12.592], [2.961, 6.546, 19.918], [6.782, 4.861, 18.464], [5.487, 6.546, 20.119], [4.37, 1.293, 20.406], [0.562, 4.797, 21.931], [4.051, 6.573, 16.044], [8.211, 10.044, 19.922], [6.958, 10.044, 21.506], [9.621, 4.794, 20.406], [8.253, 8.294, 21.879], [5.299, 4.956, 15.499], [0.562, 8.291, 21.932], [2.908, 6.539, 17.725], [3.686, 2.652, 13.871], [5.147, 1.549, 14.403], [8.718, 6.746, 13.452], [4.183, 8.073, 18.169], [3.853, 3.156, 15.961], [8.209, 6.544, 19.923], [0.237, 6.543, 20.112], [5.811, 4.794, 21.93], [10.124, 0.89, 14.596], [1.566, 4.813, 17.002], [4.374, 4.794, 20.402], [5.809, 1.293, 21.932], [2.956, 3.04, 19.919], [3.002, 1.296, 21.882], [3.882, 4.779, 18.234], [8.207, 3.048, 19.922], [7.447, 0.366, 15.872], [5.489, 10.045, 20.113], [3.598, 10.012, 17.979], [1.322, 7.74, 17.161], [1.204, 1.971, 16.744], [10.238, 1.916, 17.211], [6.992, 8.357, 14.794], [4.979, 5.859, 12.874], [5.0, 9.913, 12.202], [9.574, 4.45, 14.37], [3.984, 1.974, 11.928], [8.923, 2.576, 14.423], [7.303, 6.992, 14.014], [5.707, 5.983, 8.395], [6.148, 5.947, 13.938], [2.862, 2.388, 10.909], [0.932, 1.437, 15.263]]}, "structure_after_r2SCAN": {"cell_angstrom": [10.5, 10.5, 27.0], "elements": "O O O Si O O Si Si O O O O O O Si O O Si Si O O O Si O O Si Si Si Si O O O Si Si O O O O O O O O O Si O Si O O O O O O Si Si Si O Si O Si O Si O O Si O Si Si O O O O O O O Hf O O O Hf O O O Hf O O O O Hf Hf Hf O Hf Hf Hf O Hf Hf O Hf O Hf Hf O O O Hf Hf O O O O O Hf O O O Hf O O O Hf Hf O Hf O Hf Hf O O O O O O O O O Hf O O O O O O O Li O O Be O Be O O O Li Be Be O Be Be", "tags": "001010111011001110000110000011110101011110001100110011000111111100001100212122211211121222112121112111212212211112122212222121111112221122221212111111111111111", "positions_angstrom": [[1.993, 1.491, 8.661], [4.124, 2.274, 7.264], [2.541, 9.093, 12.008], [9.264, 4.665, 5.739], [8.738, 8.578, 9.492], [5.684, 2.677, 5.232], [4.965, 9.655, 9.246], [3.97, 4.903, 10.221], [9.032, 1.98, 12.316], [8.797, 4.752, 7.294], [6.353, 9.039, 9.818], [0.744, 5.819, 9.584], [2.145, 7.383, 7.724], [10.11, 0.345, 8.416], [7.152, 4.856, 10.577], [0.152, 9.814, 11.858], [3.437, 3.323, 9.692], [0.971, 0.713, 7.653], [4.201, 2.12, 5.658], [4.209, 0.537, 5.296], [8.827, 8.846, 5.749], [4.238, 5.778, 8.942], [8.754, 10.133, 8.985], [0.707, 1.694, 6.37], [6.186, 9.282, 5.728], [2.077, 8.446, 6.491], [9.853, 7.606, 6.059], [4.667, 9.713, 6.117], [5.069, 0.812, 11.502], [5.385, 4.774, 11.121], [8.309, 3.758, 9.84], [6.513, 4.684, 8.778], [0.854, 7.152, 8.688], [9.076, 5.181, 12.896], [7.365, 2.613, 7.363], [1.391, 2.226, 11.351], [4.688, 10.034, 7.705], [4.454, 7.132, 12.2], [0.954, 7.137, 11.938], [0.989, 8.419, 9.742], [3.925, 8.65, 9.979], [10.065, 7.369, 7.685], [2.804, 2.816, 5.085], [7.881, 3.848, 8.281], [4.843, 0.643, 9.907], [7.933, 0.981, 11.67], [1.689, 9.894, 7.096], [1.978, 3.761, 7.362], [-0.062, 4.896, 11.989], [7.427, 6.492, 10.443], [3.549, 8.567, 5.816], [7.71, 10.076, 7.752], [4.039, 8.554, 11.634], [1.078, 5.706, 11.19], [2.926, 2.761, 8.231], [8.186, 3.61, 5.066], [1.425, 3.113, 5.977], [6.576, 7.175, 8.094], [10.126, 7.846, 16.841], [7.939, 10.172, 12.623], [7.298, 7.764, 9.409], [7.793, 4.574, 12.09], [6.445, 1.607, 11.764], [1.132, 8.637, 11.346], [9.304, 6.249, 5.323], [7.235, 2.443, 5.741], [7.643, 9.903, 6.142], [7.726, 0.898, 5.45], [8.29, 0.644, 10.142], [2.648, 5.164, 11.18], [0.268, 4.088, 5.406], [0.856, 7.983, 5.508], [8.084, 4.625, 21.745], [9.351, 6.49, 16.293], [1.539, 2.872, 21.369], [9.132, 2.8, 16.415], [8.081, 1.126, 21.741], [0.068, 9.874, 19.984], [9.454, 8.123, 20.27], [3.91, 1.352, 17.913], [4.127, 4.436, 13.592], [0.066, 2.875, 19.982], [7.684, 6.306, 17.778], [9.28, 8.107, 18.213], [9.15, 4.679, 18.055], [2.791, 9.88, 19.786], [6.8, 8.293, 17.625], [1.54, 9.873, 21.371], [1.54, 6.372, 21.365], [6.791, 6.373, 21.373], [9.524, 9.115, 16.037], [2.686, 2.944, 17.562], [4.206, 8.125, 20.268], [7.931, 10.034, 17.652], [2.834, 8.125, 21.737], [8.293, 9.633, 14.441], [5.337, 7.982, 16.239], [4.638, 9.822, 16.2], [6.787, 2.872, 21.37], [1.743, 1.656, 14.054], [7.51, 3.052, 17.759], [10.094, 4.588, 16.209], [0.391, 1.124, 21.797], [6.444, 6.139, 16.258], [2.834, 4.622, 21.736], [9.454, 1.123, 20.27], [5.302, 1.214, 16.249], [5.643, 8.127, 21.798], [5.316, 2.872, 19.98], [6.316, 3.17, 16.082], [9.374, 0.922, 18.126], [6.668, 1.146, 17.929], [0.332, 1.153, 12.546], [2.793, 6.375, 19.782], [6.641, 4.69, 18.31], [5.319, 6.375, 19.983], [4.201, 1.122, 20.27], [0.393, 4.626, 21.795], [3.922, 6.401, 15.916], [8.042, 9.874, 19.786], [6.789, 9.873, 21.37], [9.452, 4.624, 20.27], [8.084, 8.123, 21.743], [5.187, 4.804, 15.356], [0.393, 8.121, 21.796], [2.771, 6.373, 17.589], [3.532, 2.538, 13.791], [4.964, 1.388, 14.289], [8.643, 6.668, 13.398], [4.029, 7.913, 18.04], [3.707, 3.054, 15.845], [8.041, 6.373, 19.787], [0.068, 6.373, 19.976], [5.642, 4.623, 21.794], [9.986, 0.76, 14.534], [1.438, 4.664, 16.902], [4.205, 4.623, 20.266], [5.64, 1.123, 21.796], [2.787, 2.869, 19.783], [2.833, 1.125, 21.746], [3.741, 4.618, 18.122], [8.038, 2.877, 19.786], [7.306, 0.212, 15.743], [5.32, 9.874, 19.977], [3.429, 9.84, 17.823], [1.183, 7.578, 17.032], [1.05, 1.823, 16.658], [10.071, 1.748, 17.074], [6.856, 8.23, 14.682], [4.969, 5.704, 12.701], [4.948, 9.839, 12.168], [9.473, 4.337, 14.284], [3.863, 1.866, 11.866], [8.754, 2.478, 14.349], [7.204, 6.867, 13.933], [5.68, 5.977, 8.413], [6.074, 5.806, 13.831], [2.764, 2.343, 10.863], [0.794, 1.282, 15.193]]}, "run_times": ["melt and quench of 2 cells with the learned potential PET-MAD, 64 runs (159 atoms): 2,230 to 5,603 s each on 4 vCPUs (AMD EPYC, Intel Xeon).", "r²SCAN relaxation, 128 runs (159 atoms): 107 to 1,411 s each on 16 vCPUs (AMD EPYC, Intel Xeon).", "HSE06 single point, 4 runs (159 atoms): 487 to 757 s each on 16 vCPUs (AMD EPYC, Intel Xeon)."]}